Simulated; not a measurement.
{"formula": "Y2Ir3Ge", "space_group": "R-3m", "property": "electric field gradients and quadrupole couplings", "method": {"name": "r²SCAN", "program": "dft", "known_error": "These runs use's own PAW data, which differ from the ground state's."}, "notes": ["The gradients are for atoms at rest. Vzz is the tensor's principal value of largest size. A coupling is the size of eQVzz/h, for the isotope's tabulated quadrupole moment Q (Stone, IAEA, INDC(NDS)-0833, 2021).", "Spin–orbit coupling is left out, which can move the gradients at and beside Ir. In our tests it moved some heavy elements' by next to nothing, and Bi's in Bi₂Se₃ by over half."], "caution": "Some of these results are doubtful; see the notes after them.", "values": {"sites": {"Y": {"Vzz_1e21_V_per_m2": 1.16, "asymmetry": 0.0}, "Ir": {"Vzz_1e21_V_per_m2": 22.1, "asymmetry": 0.88, "Vzz_axis": "along c", "isotope": "191Ir", "quadrupole_coupling_size_MHz": 437, "highest_NQR_line_MHz": 245}, "Ge": {"Vzz_1e21_V_per_m2": -4.49, "asymmetry": 0.0, "isotope": "73Ge", "quadrupole_coupling_size_MHz": 21.3, "highest_NQR_line_MHz": 3.54}}}, "structure": {"cell": {"a": 5.547, "c": 12.022}, "sites": [["Y", "6c", 0, 0, 0.3742], ["Ir", "9d", 0.5, 0, 0.5], ["Ge", "3a", 0, 0, 0]], "relaxed_in": "r²SCAN", "starting_structure": "a calculated one from the Alexandria database"}, "ground_state": {"method": "r²SCAN", "program": "dft", "energy_above_hull_meV_per_atom": 52, "magnetic_order": "none"}, "notes_on_the_results": {"notes": ["By Löwdin's projections in the DFT code, Ir's d orbitals hold 8.08 electrons, and dxy + dx²−y² − (dxz + dyz)/2 − dz² is −0.10, with z along the axis of Vzz. These counts move charge from anions to cations, so they compare only between sites with like neighbours, and to about 0.03 electron. A positive imbalance makes Vzz more positive, but uneven p orbitals, which aren't counted, often outweigh it.", "The gradient at Ir is less sure than the known error says.", "At Y and Ge, a coarser mesh of k-points may change the gradient by up to a quarter, or by 0.04 × 10²¹ V/m² where it is small.", "Where the asymmetry is near 1, Vzz's sign and axis say little."]}, "run_times": {"this_property": ["r²SCAN single point with electric field gradients (6 atoms, 16×16×16 k-mesh): 85 s on 4 vCPUs (Intel Xeon).", "r²SCAN single point with electric field gradients on a coarser k-mesh as a check (6 atoms, 13×13×13 k-mesh): 33 s on 4 vCPUs (Intel Xeon).", "r²SCAN single point (6 atoms, 900 k-points): 29 s on 4 vCPUs (Intel Xeon).", "Together these used 9.8 vCPU-minutes."]}}